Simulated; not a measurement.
{"formula": "C29H35NO6", "space_group": "P1", "property": "band gap", "method": {"name": "HSE06, without phonons or spin–orbit coupling, but for the values that name the coupling", "program": "dft", "known_error": "In our tests on crystals of molecules or rare-gas atoms, HSE06's gap was 2 to 4.6 eV narrower than our G₀W₀'s and 3.8 narrower than one measured band gap, though 0.3 above one edge of absorption."}, "notes": ["HSE06's band edges were sought on its k-mesh, at points where the ground state's bands lie at or near their edges, and where its own levels pointed to a narrower gap. So a place that symmetry doesn't fix is usually taken from those bands, and is only rough.", "Coordinates of k are in the reciprocal axes of the conventional cell."], "values": {"band_gap_eV": 4.14, "gap_type": "indirect, but nearly direct", "valence_top_at": "zone-boundary point k = (0, 0, 0.5)", "conduction_bottom_at": "zone-boundary point k = (0.5, −0.5, 0.5)", "least_direct_gap_eV": 4.16, "least_direct_gap_at": "near k = (−0.35, 0.21, 0.44)", "band_gap_with_spin_orbit_eV": 4.14}, "structure": {"cell": {"a": 5.687, "b": 9.931, "c": 12.221, "alpha": 113.1, "beta": 91.66, "gamma": 96.35}, "sites": [["C", "1a", 0, 0, 0], ["C", "1a", -0.0029, 0.6361, 0.7239], ["C", "1a", 0.02, 0.5878, 0.0583], ["C", "1a", 0.0446, 0.3642, 0.5446], ["C", "1a", 0.1144, 0.76, 0.4152], ["C", "1a", 0.2003, 0.619, 0.6614], ["C", "1a", 0.2234, 0.4825, 0.572], ["C", "1a", 0.2769, 0.5593, 0.059], ["C", "1a", 0.3053, 0.4348, 0.0989], ["C", "1a", 0.3107, 0.0906, 0.7717], ["C", "1a", 0.3605, 0.1393, 0.6816], ["C", "1a", 0.3778, 0.5296, 0.9391], ["C", "1a", 0.3942, 0.1472, 0.2647], ["C", "1a", 0.4519, 0.8168, 0.1484], ["C", "1a", 0.4813, 0.1182, 0.8646], ["C", "1a", 0.5488, 0.1735, 0.4701], ["C", "1a", 0.5846, 0.2138, 0.681], ["C", "1a", 0.5886, 0.2023, 0.3632], ["C", "1a", 0.6144, 0.0717, 0.2454], ["C", "1a", 0.6513, 0.254, 0.5809], ["C", "1a", 0.7007, 0.1972, 0.8675], ["C", "1a", 0.7434, 0.5935, 0.4031], ["C", "1a", 0.752, 0.2438, 0.7767], ["C", "1a", 0.7699, 0.9048, 0.3205], ["C", "1a", 0.7717, 0.1034, 0.1611], ["C", "1a", 0.7889, 0.8583, 0.5489], ["C", "1a", 0.8196, 0.5177, 0.6977], ["C", "1a", 0.8489, 0.751, 0.4281], ["C", "1a", 0.8403, 0.3803, 0.607], ["H", "1a", -0.0003, 0.6814, 0.035], ["H", "1a", 0.0637, 0.2573, 0.4757], ["H", "1a", 0.1057, 0.1081, 0.0294], ["H", "1a", 0.1134, 0.9137, 0.9739], ["H", "1a", 0.1536, 0.6982, 0.3235], ["H", "1a", 0.1993, 0.8732, 0.4438], ["H", "1a", 0.1358, 0.0334, 0.7701], ["H", "1a", 0.1907, 0.7102, 0.471], ["H", "1a", 0.2029, 0.3333, 0.0354], ["H", "1a", 0.2389, 0.4587, 0.1866], ["H", "1a", 0.2239, 0.121, 0.6116], ["H", "1a", 0.2361, 0.0845, 0.2766], ["H", "1a", 0.3011, 0.4197, 0.8757], ["H", "1a", 0.3402, 0.7113, 0.6831], ["H", "1a", 0.3823, 0.4672, 0.5241], ["H", "1a", 0.3386, 0.6104, 0.9039], ["H", "1a", 0.3721, 0.2131, 0.2136], ["H", "1a", 0.444, 0.0811, 0.9355], ["H", "1a", 0.4176, 0.0792, 0.4572], ["H", "1a", 0.4909, 0.4171, 0.1025], ["H", "1a", 0.5693, 0.5301, 0.9472], ["H", "1a", 0.5503, 0.5849, 0.4022], ["H", "1a", 0.5972, 0.8492, 0.5556], ["H", "1a", 0.6627, 0.531, 0.7474], ["H", "1a", 0.7035, 0.3016, 0.3733], ["H", "1a", 0.7902, 0.5167, 0.3169], ["H", "1a", 0.812, 0.5622, 0.4729], ["H", "1a", 0.8305, 0.2228, 0.9419], ["H", "1a", 0.8707, 0.8316, 0.6185], ["H", "1a", 0.8547, 0.9719, 0.5639], ["H", "1a", 0.8702, 0.9863, 0.9277], ["H", "1a", 0.9254, 0.3025, 0.7785], ["H", "1a", 0.9153, 0.4894, 0.9916], ["H", "1a", 0.9488, 0.6071, 0.1444], ["H", "1a", 0.9774, 0.7417, 0.794], ["O", "1a", 0.3683, 0.8478, 0.0704], ["O", "1a", 0.4227, 0.6867, 0.1549], ["O", "1a", 0.7164, 0.7809, 0.3352], ["O", "1a", 0.7955, 0.2201, 0.1497], ["O", "1a", 0.8767, 0.9865, 0.0968], ["O", "1a", 0.9415, 0.9971, 0.3661], ["N", "1a", 0.5965, 0.9261, 0.2454]], "relaxed_in": "r²SCAN+rVV10", "starting_structure": "a measured one from the Crystallography Open Database"}, "ground_state": {"method": "r²SCAN+rVV10", "program": "dft", "energy_above_hull_meV_per_atom": 164, "band_gap_eV": 3.39, "magnetic_order": "none"}, "notes_on_the_results": {"notes": ["Spin–orbit coupling doesn't change the gap in r²SCAN on this structure, and so is taken not to change HSE06's.", "The remaining notes are on the crystal's structure and ground state.", "Its volume ends 6% smaller than in the measured structure from which it began. The calculation leaves out thermal and zero-point expansion."]}, "run_times": {"this_property": ["HSE06 single point with band energies (71 atoms, 12 k-points, bands at 6 k-points): 78 s on 32 vCPUs (Intel Xeon).", "r²SCAN single point, 2 runs (71 atoms): 12 s (24 k-points) and 43 s (72 k-points) on 16 vCPUs.", "r²SCAN single point with band energies, 3 runs (71 atoms, 24 k-points): from 27 s (bands at 15 k-points) to 56 s (bands at 82 k-points) on 16 vCPUs, summing to 1.9 min.", "r²SCAN+SOC single point with band energies (71 atoms, 24 k-points, with a search for the band edges over many further k-points): 4.7 min on 16 vCPUs (Intel Xeon).", "Together these used 2.7 vCPU-hours.", "Of these, the runs added for a study of the band edges with spin–orbit coupling (methods run: r²SCAN, r²SCAN+SOC) used 2.0 vCPU-hours.", "A calculation may also rest on runs that weren't added for it."]}}